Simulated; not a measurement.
{"formula": "RbSrVS4", "space_group": "P2_1/m", "property": "band gap under pressure", "method": {"name": "r²SCAN+rVV10, from cells of slightly less and more volume with the shape and atoms relaxed, at 0 K", "program": "dft", "known_error": "In our tests of r²SCAN on nine mostly stiff crystals without moments, the gap's dE/d ln V was on average 1.0 eV from the measured one and its dE/dP 7 meV per GPa, though a soft crystal's error per GPa can be many times that."}, "notes": ["The remaining notes are on the crystal's structure and ground state.", "The gap in r²SCAN+rVV10 is typically 20 to 30% too narrow, by our tests."], "caution": "Some of these results are doubtful; see the notes after them.", "structure": {"cell": {"a": 6.64, "b": 6.678, "c": 9.035, "beta": 108.5}, "sites": [["Rb", "2e", 0.2049, 0.25, 0.4258], ["Sr", "2e", 0.2699, 0.25, 0.9572], ["V", "2e", 0.6951, 0.25, 0.808], ["S", "2e", 0.8747, 0.25, 0.0518], ["S", "2e", 0.8971, 0.25, 0.6647], ["S", "4f", 0.5126, 0.0036, 0.2391]], "relaxed_in": "r²SCAN+rVV10", "starting_structure": "a calculated one from the Alexandria database"}, "values": {"gap_slope_with_pressure_meV_per_GPa": -50.6, "gap_slope_with_log_volume_eV": 0.99, "least_direct_gap_slope_with_log_volume_eV": -0.19, "hydrostatic_bulk_modulus_GPa": 19.5}, "ground_state": {"method": "r²SCAN+rVV10", "program": "dft", "energy_above_hull_meV_per_atom": 0, "band_gap_eV": 1.68, "magnetic_order": "none"}, "notes_on_the_results": {"notes": ["With 2% less and more volume (steps of 0.02 in ln V), and the shape and atoms relaxed, the pressure changes by +0.40 and −0.38 GPa, which is a bulk modulus of 19.5 GPa. Each 1% of volume changes a by 0.59%, b by 0.25% and c by 0.04%, and the angles too.", "The r²SCAN+rVV10 gap changes by −22 meV when squeezed and by +18 meV when stretched, so dE/d ln V is 0.99 eV and dE/dP is −50.6 meV per GPa.", "The least direct gap changes by +5 meV when squeezed and by −3 meV when stretched, so its dE/d ln V is −0.19 eV and its dE/dP is 9.9 meV per GPa.", "A slope of under 1 eV in the volume is within the method's error, so even its sign is unsure."]}, "run_times": {"this_property": ["r²SCAN+rVV10 relaxation in a fixed cell, 9 runs (14 atoms, 96 k-points): from 12 s (1 step) to 34 s (5 steps) on 16 vCPUs (Intel Xeon), summing to 3.2 min.", "r²SCAN+rVV10 single point with band energies, 3 runs (14 atoms, 24 k-points): from 12 s to 15 s (both of those: bands at 59 k-points) on 16 vCPUs (Intel Xeon), summing to 40 s.", "Together these used 61 vCPU-minutes."]}}